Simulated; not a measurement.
{"formula": "CrC6O6", "space_group": "Pnma", "property": "relaxed structure and ground state", "method": {"name": "r²SCAN+D4", "program": "dft", "in_general": "The crystal is relaxed with density functional theory in a plane-wave PAW code, using r²SCAN+D4, with spin. That is r²SCAN, a meta-GGA functional, with the D4 correction for dispersion forces. DFT starts from a learned potential's guess (PET-MAD or PET-OMat) where that lies near the starting structure, and from the starting structure too where the guess goes far. A few collinear magnetic orders are tried wherever a moment survives, and the relaxation keeps the starting symmetry unless such an order lowers it. All this is at 0 K, for perfectly ordered crystals, without zero-point energy, spin–orbit coupling or a Hubbard U. D4 adds an attraction between pairs of atoms, whose strength goes by their elements, their numbers of neighbours and their estimated charges, and a term for triples. For many elements the pairs' strength can change abruptly with the number of neighbours, which put steps of up to 40 meV per atom in the energies of their measured crystals as we scaled the cells. Such steps turned up with Be, Na, Mg, K, Ca, Cr, Mn, Fe, Co, Ni, Rb, Sr, Tc, Ru, Pd, In, Sn, Cs, Ba, Eu, Re, Os, Tl and Pb, though seldom with some of them. Smaller ones, of up to about 7 meV per atom, also turned up with some of the other elements, most often Mo and W."}, "notes": ["The dispersion term of r²SCAN+D4 can change abruptly with an atom's number of neighbours. As we scaled measured crystals' cells, this put steps of up to 41 meV per atom in the energies of some with Cr. We didn't check this crystal or its elements' references for such a step. One could make its cell and energy wrong."], "values": {"volume_Å3_per_atom": 14.61, "density_g_per_cm3": 1.92, "formation_energy_eV_per_atom": -0.768, "band_gap_eV": 3.82, "least_direct_gap_eV": 3.82, "magnetic_order": "none"}, "structure": {"cell": {"a": 11.387, "b": 10.842, "c": 6.154}, "sites": [["Cr", "4c", 0.1284, 0.25, 0.058], ["C", "4c", 0.0391, 0.25, 0.7988], ["C", "4c", 0.2192, 0.25, 0.315], ["C", "8d", 0.0288, 0.1274, 0.1756], ["C", "8d", 0.2258, 0.1252, 0.9395], ["O", "4c", 0.2743, 0.25, 0.4706], ["O", "4c", 0.4862, 0.25, 0.8591], ["O", "8d", 0.0324, 0.5538, 0.7546], ["O", "8d", 0.2169, 0.549, 0.3676]], "relaxed_in": "r²SCAN+D4", "starting_structure": "a calculated one from the Materials Project", "before_relaxation": {"space_group": "Pnma", "cell": {"a": 11.506, "b": 10.864, "c": 6.204}, "sites": [["Cr", "4c", 0.1278, 0.25, 0.0609], ["C", "4c", 0.0393, 0.25, 0.804], ["C", "4c", 0.2177, 0.25, 0.3158], ["C", "8d", 0.0295, 0.1273, 0.1773], ["C", "8d", 0.224, 0.1256, 0.9426], ["O", "4c", 0.2726, 0.25, 0.4712], ["O", "4c", 0.4864, 0.25, 0.8535], ["O", "8d", 0.0311, 0.5528, 0.7538], ["O", "8d", 0.2192, 0.5491, 0.3697]]}}, "notes_on_the_results": {"notes": ["Relaxed CrC₆O₆: space group Pnma, 52 atoms in the primitive cell, 14.61 Å³ per atom, 1.92 g/cm³", "Neighbours: Cr has 6 C (4 at 1.89 and 2 at 1.90 Å) [CrC₆ octahedron]. C1, C2, C3 and C4 have 1 O at 1.14 Å and 1 Cr at 1.89 to 1.90 Å (O–C–Cr 179 to 180°). O1, O2, O3 and O4 have 1 C at 1.14 Å.", "The strongest bonds, judged by their lengths, form separate CrC₆O₆ groups, and the shortest contact between those is C–O at 3.11 Å.", "DFT ends in this structure both from the starting structure and from a learned potential's guess.", "Formation energy: −0.768 eV per atom, from antiferromagnetic bcc Cr (space group Im-3m), graphite (space group P6_3/mmc) and O₂ molecules.", "Magnetism: no moments survive from a start with parallel spins.", "Band gap (r²SCAN+D4): 3.82 eV, direct, at Γ. The valence bands are as high at the zone-boundary point k = (0, 0.5, 0), to within 0.01 eV. Here k is in the reciprocal axes of the conventional cell."]}, "run_times": {"this_calculation": ["The learned potential PET-OMat, first guess at the structure, which DFT may not use (52 atoms): 15 s on 4 vCPUs (AMD EPYC).", "r²SCAN+D4 single point, 2 runs (52 atoms, spin-polarised): 12 s (16 k-points) and 54 s (12 k-points) on 16 vCPUs.", "r²SCAN+D4 relaxation, 4 runs (52 atoms): from 6 s (16 k-points, 2 steps) to 17 s (54 k-points, 2 steps) on 16 vCPUs (AMD EPYC), summing to 47 s.", "r²SCAN+D4 single point with band energies, 2 runs (52 atoms, 16 k-points): 16 s (bands at 16 k-points) and 18 s (bands at 48 k-points) on 16 vCPUs (AMD EPYC).", "Together these used 40 vCPU-minutes."]}}